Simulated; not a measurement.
{"series": "Responses to fields and strains: Hf0.5Zr0.5O2 with n Ba on cation sites and n anion vacancies, in a cell of 32 formula units, as a (111) film at +2% strain", "what_changes": "the number n", "about": "These values are gathered from the members' own records, and the series may have further members that aren't given here. A pair of members is compared in the methods that have both. The methods disagree on it if two put it in opposite orders, each by more than any stated margin, and it's otherwise too close to tell if one is within that margin. Signs are counted likewise. A percentage is null where the mean size is within the margin. Agreement between methods doesn't show that they're right.", "quantities": [{"quantity": "the polar phase's static permittivity normal to the film", "methods_and_checks": ["DFT, for one domain at 0 K, from structures that the learned potential PET-MAD proposed. Each functional has its own relaxations. Against measurements, the static permittivity of stress-free cells in r²SCAN+rVV10 had errors of −31 to +145% (8 values) in HfO2 and its alloys and −11 to +27% (6 values) in ZrO2 and its alloys."], "members": [{"member": "n = 0 (Hf16Zr16O64)", "r²SCAN+rVV10": 23.8, "r²SCAN": 24.7, "PBEsol": 25.2, "LDA": 23.6}, {"member": "n = 1 (Zr16Hf15BaO63)", "r²SCAN+rVV10": 23.9, "r²SCAN": 24.9, "PBEsol": 25.3, "LDA": 23.7}, {"member": "n = 2 (Hf15Zr15Ba2O62)", "note": "In every method the polar cell lies 27 to 31% of the way from the pure phase to the tetragonal phase, so its piezoelectric constants can be far from an undistorted one's.", "r²SCAN+rVV10": 27.0, "r²SCAN": 31.4, "PBEsol": 29.9, "LDA": 26.2}], "agreement": {"margin": 0.3, "all methods": {"on_each_member's_sign": {"agree": 3, "disagree": 0}, "on_each_pair's_order": {"agree": 2, "disagree": 0, "too_close_to_tell": 1}}, "r²SCAN against r²SCAN+rVV10": {"on_each_member's_sign": {"agree": 3, "disagree": 0}, "on_each_pair's_order": {"agree": 2, "disagree": 0, "too_close_to_tell": 1}, "mean_difference": 2.1, "mean_absolute_difference_as_percent_of_the_mean_size": 8.4, "mean_absolute_difference_in_changes_between_members_as_percent_of_their_mean_size": 109.4}, "PBEsol against r²SCAN+rVV10": {"on_each_member's_sign": {"agree": 3, "disagree": 0}, "on_each_pair's_order": {"agree": 2, "disagree": 0, "too_close_to_tell": 1}, "mean_difference": 1.9, "mean_absolute_difference_as_percent_of_the_mean_size": 7.6, "mean_absolute_difference_in_changes_between_members_as_percent_of_their_mean_size": 46.9}, "LDA against r²SCAN+rVV10": {"on_each_member's_sign": {"agree": 3, "disagree": 0}, "on_each_pair's_order": {"agree": 2, "disagree": 0, "too_close_to_tell": 1}, "mean_difference": -0.4, "mean_absolute_difference_as_percent_of_the_mean_size": 1.6, "mean_absolute_difference_in_changes_between_members_as_percent_of_their_mean_size": 18.8}}}, {"quantity": "the polar phase's e33, in C/m²", "methods_and_checks": ["DFT, for one domain at 0 K, from structures that the learned potential PET-MAD proposed. Each functional has its own relaxations. Signs are for an axis along the polarisation, as counted from the fluorite structure. This quantity wasn't checked against measurements in HfO2 or ZrO2."], "members": [{"member": "n = 0 (Hf16Zr16O64)", "r²SCAN+rVV10": -1.49, "r²SCAN": -1.49, "PBEsol": -1.42}, {"member": "n = 1 (Zr16Hf15BaO63)", "r²SCAN+rVV10": -1.46, "r²SCAN": -1.51, "PBEsol": -1.38, "LDA": -1.42}, {"member": "n = 2 (Hf15Zr15Ba2O62)", "note": "In every method the polar cell lies 27 to 31% of the way from the pure phase to the tetragonal phase, so its piezoelectric constants can be far from an undistorted one's.", "r²SCAN": -2.63, "PBEsol": -2.01, "LDA": -1.53}]}, {"quantity": "the polar phase's d33 with its plane clamped, in pm/V", "methods_and_checks": ["DFT, for one domain at 0 K, from structures that the learned potential PET-MAD proposed. Each functional has its own relaxations. Signs are for an axis along the polarisation, as counted from the fluorite structure. This quantity wasn't checked against measurements in HfO2 or ZrO2."], "members": [{"member": "n = 0 (Hf16Zr16O64)", "r²SCAN+rVV10": -1.32, "r²SCAN": -1.55, "PBEsol": -1.1, "LDA": -0.76}, {"member": "n = 1 (Zr16Hf15BaO63)", "r²SCAN+rVV10": -1.75, "r²SCAN": -2.28, "PBEsol": -1.53, "LDA": -0.99}, {"member": "n = 2 (Hf15Zr15Ba2O62)", "note": "In every method the polar cell lies 27 to 31% of the way from the pure phase to the tetragonal phase, so its piezoelectric constants can be far from an undistorted one's.", "r²SCAN": 0.27, "PBEsol": 0.2, "LDA": -0.75}]}, {"quantity": "the monoclinic phase's static permittivity normal to the film, with its long axis (when stress-free) at about 55° to the film's normal, its twofold axis at about 55° to the film's normal and the normal within its obtuse angle", "methods_and_checks": ["DFT, for one domain at 0 K, from structures that the learned potential PET-MAD proposed. Each functional has its own relaxations. Against measurements, the static permittivity of stress-free cells in r²SCAN+rVV10 had errors of −31 to +145% (8 values) in HfO2 and its alloys and −11 to +27% (6 values) in ZrO2 and its alloys."], "members": [{"member": "n = 0 (Hf16Zr16O64)", "r²SCAN+rVV10": 20.5, "r²SCAN": 20.9, "PBEsol": 21.3, "LDA": 20.2}, {"member": "n = 1 (Zr16Hf15BaO63)", "r²SCAN+rVV10": 21.1, "r²SCAN": 21.5, "PBEsol": 21.9, "LDA": 20.7}, {"member": "n = 2 (Hf15Zr15Ba2O62)", "r²SCAN+rVV10": 20.9, "r²SCAN": 21.4, "PBEsol": 21.8, "LDA": 20.5}], "agreement": {"margin": 0.2, "all methods": {"on_each_member's_sign": {"agree": 3, "disagree": 0}, "on_each_pair's_order": {"agree": 2, "disagree": 0, "too_close_to_tell": 1}}, "r²SCAN against r²SCAN+rVV10": {"on_each_member's_sign": {"agree": 3, "disagree": 0}, "on_each_pair's_order": {"agree": 2, "disagree": 0, "too_close_to_tell": 1}, "mean_difference": 0.433, "mean_absolute_difference_as_percent_of_the_mean_size": 2.1, "mean_absolute_difference_in_changes_between_members_as_percent_of_their_mean_size": 16.7}, "PBEsol against r²SCAN+rVV10": {"on_each_member's_sign": {"agree": 3, "disagree": 0}, "on_each_pair's_order": {"agree": 2, "disagree": 0, "too_close_to_tell": 1}, "mean_difference": 0.833, "mean_absolute_difference_as_percent_of_the_mean_size": 4.0, "mean_absolute_difference_in_changes_between_members_as_percent_of_their_mean_size": 16.7}, "LDA against r²SCAN+rVV10": {"on_each_member's_sign": {"agree": 3, "disagree": 0}, "on_each_pair's_order": {"agree": 2, "disagree": 0, "too_close_to_tell": 1}, "mean_difference": -0.367, "mean_absolute_difference_as_percent_of_the_mean_size": 1.8, "mean_absolute_difference_in_changes_between_members_as_percent_of_their_mean_size": 16.7}}}, {"quantity": "the tetragonal phase's static permittivity normal to the film, with its fourfold axis at about 55° to the film's normal", "methods_and_checks": ["DFT, for one domain at 0 K, from structures that the learned potential PET-MAD proposed. Each functional has its own relaxations. Against measurements, the static permittivity of stress-free cells in r²SCAN+rVV10 had errors of −31 to +145% (8 values) in HfO2 and its alloys and −11 to +27% (6 values) in ZrO2 and its alloys."], "members": [{"member": "n = 1 (Zr16Hf15BaO63)", "note": "In every method the tetragonal cell has distorted with the cell's own period, and only 15 to 26% of the Hf and Zr that could have eight bonds keep them. That can halve its permittivity.", "r²SCAN+rVV10": 25.6, "r²SCAN": 26.4, "PBEsol": 27.1, "LDA": 26.3}, {"member": "n = 2 (Hf15Zr15Ba2O62)", "note": "In every method the tetragonal cell has distorted with the cell's own period, and only 27 to 31% of the Hf and Zr that could have eight bonds keep them. That can halve its permittivity.", "r²SCAN+rVV10": 26.7, "r²SCAN": 30.7, "PBEsol": 29.5, "LDA": 26.9}], "agreement": {"margin": 0.3, "all methods": {"on_each_member's_sign": {"agree": 2, "disagree": 0}, "on_each_pair's_order": {"agree": 1, "disagree": 0}}, "r²SCAN against r²SCAN+rVV10": {"on_each_member's_sign": {"agree": 2, "disagree": 0}, "on_each_pair's_order": {"agree": 1, "disagree": 0}, "mean_difference": 2.4, "mean_absolute_difference_as_percent_of_the_mean_size": 9.2, "mean_absolute_difference_in_changes_between_members_as_percent_of_their_mean_size": 290.9}, "PBEsol against r²SCAN+rVV10": {"on_each_member's_sign": {"agree": 2, "disagree": 0}, "on_each_pair's_order": {"agree": 1, "disagree": 0}, "mean_difference": 2.15, "mean_absolute_difference_as_percent_of_the_mean_size": 8.2, "mean_absolute_difference_in_changes_between_members_as_percent_of_their_mean_size": 118.2}, "LDA against r²SCAN+rVV10": {"on_each_member's_sign": {"agree": 2, "disagree": 0}, "on_each_pair's_order": {"agree": 1, "disagree": 0}, "mean_difference": 0.45, "mean_absolute_difference_as_percent_of_the_mean_size": 1.7, "mean_absolute_difference_in_changes_between_members_as_percent_of_their_mean_size": 45.5}}}]}